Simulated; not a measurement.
{"formula": "AgCuZnF6", "space_group": "P-31c", "property": "lattice thermal conductivity", "of": {"temperature_K": 300}, "method": {"name": "the phonons' Boltzmann equation with three-phonon, four-phonon and isotope scattering but none by spins, and wave-like tunnelling between branches, on forces from r²SCAN", "program": "The DFT code, phono3py 4.13 and FourPhonon 1.3, with our own scripts for the force constants and the isotopes' scattering", "known_error": "In our test of r²SCAN near 300 K on 7 crystals with such strongly damped phonons, it was typically a factor of 1.4 from the measured value, and mostly too low. None of those was a metal or a magnet, or held hydrogen. Our tests used an earlier version of our scripts."}, "notes": ["The crystal is taken as perfectly ordered, and any mixing of its elements on one kind of site, as in a solid solution, would usually lower the conductivity, and greatly if their masses differ widely.", "The conductivity is a mean over directions, for the perfect lattice as it is at 0 K, whether or not that survives to this temperature.", "The force constants were fitted to the forces in 78 randomly displaced supercells, with Born charges found by perturbation theory with PBEsol+U, on the crystal as relaxed in that, with a U of 7 eV on Cu.", "The forces are those of the antiferromagnetic state that was calculated, at 0 K. Heat that the spins carry is left out, and so is their scattering of phonons. That scattering would lower the lattice's part, above all where the spins are disordered. In our test at 300 K, MnF₂, MnO and MnTe, and NiO and Fe₂O₃ with a U, came out at 0.7 to 1.4 times their measured conductivities, but Cr₂O₃ at 3.4 times.", "The strongest bonds set the cubic forces' share, which says little of a loosely held atom.", "The carriers' medians are weighted by the heat that each mode carries, and that of the free path needn't be the product of the other two. These medians follow whichever modes still carry the heat, so more scattering can raise them.", "Branches are counted from the lowest at each wavevector.", "The phonons' mesh has 405 wavevectors, and a listed mode's share of the heat is that of all its equivalent wavevectors together. The modes nearest Γ also stand for the longer waves that the mesh misses, so their shares, and those of the lowest frequencies, depend on the mesh.", "Tunnelling between branches is in the conductivity, and is left out of the shares of the heat and of the medians.", "The heat capacity and the diffusivity too are the vibrations' alone.", "Wavevectors q are in the reciprocal axes of the conventional cell.", "The remaining notes are on the crystal's structure and ground state.", "r²SCAN can choose the wrong magnetic order, or give one to a crystal that really has none."], "caution": "Some of these results are doubtful; see the notes after them.", "values": {"conductivity_W_per_m_K": 2.0, "conductivity_by_axis_W_per_m_K": {"a": 2.4, "b": 2.4, "c": 1.4}, "isotopically_pure_conductivity_W_per_m_K": 2.0, "conductivity_in_100_nm_grains_W_per_m_K": 1.8, "conductivity_by_axis_within_one_100_nm_grain_W_per_m_K": {"a": 2.1, "b": 2.1, "c": 1.2}, "frequency_below_which_heat_is_carried_in_100_nm_grains_cm-1": {"50%": 57, "90%": 166}, "percent_of_heat_by_the_lowest_three_branches_in_100_nm_grains": 52, "lattice_thermal_diffusivity_mm2_per_s": 0.72, "isochoric_heat_capacity_MJ_per_m3_K": 2.82, "heat_carriers": {"median_free_path_nm": 7.6, "median_speed_km_per_s": 1.7, "median_lifetime_ps": 3.9, "percent_of_heat_capacity_that_carries_half_the_heat": 1.8}, "frequency_below_which_heat_is_carried_cm-1": {"50%": 50, "90%": 146}, "percent_of_heat_by_frequency_cm-1": {"0 to 25": 14, "25 to 50": 36, "50 to 75": 22, "75 to 100": 11, "100 to 125": 5, "125 to 150": 3, "150 to 175": 2, "175 to 200": 2, "200 to 225": 1, "over 225": 5}, "percent_of_heat_by_branch": {"1": 19, "2": 20, "3": 18, "4": 7, "5": 9, "6": 7, "7 to 54": 20}, "modes_that_carry_the_most_heat": [{"branch": 3, "at": "q = (1/9, 0, 0)", "equivalent_wavevectors": 6, "frequency_cm-1": 39, "speed_km_per_s": 4.7, "lifetime_ps": 10, "percent_of_heat": 6.9}, {"branch": 1, "at": "q = (1/9, 0, 1/5)", "equivalent_wavevectors": 12, "frequency_cm-1": 20, "speed_km_per_s": 1.9, "lifetime_ps": 25, "percent_of_heat": 4.5}, {"branch": 2, "at": "q = (1/9, 0, 1/5)", "equivalent_wavevectors": 12, "frequency_cm-1": 21, "speed_km_per_s": 2.1, "lifetime_ps": 15, "percent_of_heat": 3.4}, {"branch": 3, "at": "q = (0, 0, 1/5)", "equivalent_wavevectors": 2, "frequency_cm-1": 26, "speed_km_per_s": 3.7, "lifetime_ps": 24, "percent_of_heat": 3.0}, {"branch": 2, "at": "q = (1/9, 0, 0)", "equivalent_wavevectors": 6, "frequency_cm-1": 18, "speed_km_per_s": 2.3, "lifetime_ps": 16, "percent_of_heat": 2.6}, {"branch": 1, "at": "q = (1/9, 0, 0)", "equivalent_wavevectors": 6, "frequency_cm-1": 14, "speed_km_per_s": 1.7, "lifetime_ps": 26, "percent_of_heat": 2.2}, {"branch": 6, "at": "q = (1/9, 1/9, 0)", "equivalent_wavevectors": 6, "frequency_cm-1": 68, "speed_km_per_s": 4.2, "lifetime_ps": 4.1, "percent_of_heat": 1.6}, {"branch": 3, "at": "q = (1/9, 0, 1/5)", "equivalent_wavevectors": 12, "frequency_cm-1": 46, "speed_km_per_s": 2.9, "lifetime_ps": 3.7, "percent_of_heat": 1.6}], "heat_capacity_weighted_anharmonic_linewidth_percent_of_frequency": 4.3, "cubic_forces_at_classical_thermal_displacements_percent_of_harmonic": 24, "four_phonon_percent_of_heat_carrying_phonons_scattering": 12, "tunnelling_percent_of_conductivity": 21}, "structure": {"cell": {"a": 5.212, "c": 9.855}, "sites": [["Ag", "2b", 0, 0, 0], ["Cu", "2c", "1/3", "2/3", 0.25], ["Zn", "2d", "2/3", "1/3", 0.25], ["F", "12i", 0.0158, 0.3693, 0.1423]], "relaxed_in": "r²SCAN", "starting_structure": "a calculated one from the Alexandria database"}, "ground_state": {"method": "r²SCAN", "program": "dft", "energy_above_hull_meV_per_atom": 17, "magnetic_order": "antiferromagnetic"}, "notes_on_the_results": {"notes": ["Those differ slightly, which adds to the error of any difference between the runs, and can by itself fail a check.", "The Born charges and ε∞ were averaged over the lattice's symmetry, which moved the charges by up to 18% of the largest one.", "The isotopes' scattering is by Tamura's formula, with each atom's density of modes from our own sum over 18,518 wavevectors, in place of phono3py's widths.", "The conductivity would be 11% higher without four-phonon scattering, and unchanged in the relaxation-time approximation.", "Our own correction for the longest sound waves, which phono3py's mesh samples poorly, gives 9% of the conductivity.", "The grains' walls are taken to scatter every phonon. The conductivity in grains includes 0.43 W/(m K) of tunnelling, which was calculated again with the walls' scattering added to the modes' widths. The values by axis within one grain include tunnelling.", "Tunnelling isn't calculated again for the mean values without four-phonon scattering and with one isotope of each element, but is held at 0.43 W/(m K).", "By the fitted force constants, the lowest optical mode at Γ is 49 cm⁻¹, moving the atoms mostly perpendicular to c, with 48% of its kinetic energy on F, 27% on Zn and 24% on Cu; and the lowest mode of the waves that double the cell, at A, is 30 cm⁻¹, moving the atoms mostly perpendicular to c, with 36% of its kinetic energy on F, 23% on Ag, 21% on Zn and 19% on Cu. Under 40 cm⁻¹ the fit can be off by tens of cm⁻¹, and can hide a weak instability. A mode can be low because its atoms are heavy, so these shares needn't show which atom is held most loosely.", "At 300 K its phonons are strongly damped. Heat then also shifts their frequencies, which is left out, and can change the value by a third or more.", "A separate calculation of its harmonic spectrum, by frozen waves, found no imaginary mode at its own wavevectors.", "The remaining notes are on the crystal's structure and ground state.", "Without a U, the gap in r²SCAN of a compound with moments on an open d shell can be several times too narrow."]}, "run_times": {"this_property": ["Drawing of randomly displaced supercells: 2 s on 4 vCPUs (AMD EPYC).", "r²SCAN single point, 82 runs (spin-polarised): from 43 s (54 atoms, 3×3×3 k-mesh) to 4.0 min (90 atoms, 30 k-points) on 16 vCPUs (AMD EPYC), summing to 2.5 h.", "PBEsol+U single point (18 atoms, 48 k-points, spin-polarised): 26 s on 4 vCPUs (AMD EPYC).", "PBEsol+U search for the lowest filling of the orbitals, 3 runs (18 atoms, 12 k-points, spin-polarised, light settings): 21 s to 3.1 min each on 4 vCPUs (AMD EPYC), summing to 3.9 min.", "PBEsol+U single point, 9 runs (18 atoms, spin-polarised): from 17 s (24 k-points, light settings) to 99 s (48 k-points) on 4 vCPUs (AMD EPYC), summing to 7.0 min.", "PBEsol+U single point, 2 runs (18 atoms, spin-polarised): 43 s (180 k-points) and 48 s (192 k-points) on 16 vCPUs (AMD EPYC).", "PBEsol+U relaxation, 3 runs (18 atoms, spin-polarised): from 30 s (108 k-points, 2 steps) to 2.1 min (196 k-points, 11 steps) on 16 vCPUs (AMD EPYC), summing to 3.2 min.", "PBEsol+U single point with band energies, 2 runs (18 atoms, 180 k-points, spin-polarised): 51 s (bands at 110 k-points) and 76 s (bands at 288 k-points) on 16 vCPUs (AMD EPYC).", "PBEsol+U DFPT permittivity and Born charges with their ground state (18 atoms, 180 k-points, further k-points of its own for the field's response, spin-polarised): 5.6 min on 16 vCPUs (AMD EPYC).", "phono3py and FourPhonon, phonon Boltzmann transport with three-phonon scattering and randomly sampled four-phonon processes, after a fit of force constants to given forces (18 atoms, 405 three-phonon q-points): 4.0 min on 16 vCPUs (AMD EPYC).", "Together these used 45 vCPU-hours."]}}